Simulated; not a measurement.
{"formula": "ZnTiN2", "space_group": "P3m1", "property": "infrared spectrum", "method": {"name": "r²SCAN, from the harmonic vibrations at Γ and the Born charges", "program": "dft", "known_error": "In our tests of r²SCAN on 200 measured infrared and Raman lines of 41 crystals, half of the frequencies were within 1.6% and nine in ten within 7%, soft ones worst, but no intensity was compared with a measurement."}, "notes": ["By symmetry, the optical modes are 3A1 + 3E, seen in both Raman and infrared spectra.", "Only a few kinds of bond are examined in naming a mode's motion, so it may also stretch others.", "The lines are at their harmonic, transverse frequencies. Stability away from Γ wasn't calculated. Intensities are areas, averaged over directions and for a mole of the formula as it's written. A relative one has the largest as 100. Brackets give the direction of the field that is absorbed. Only the main shares of the kinetic energy are given.", "The remaining notes are on the crystal's structure and ground state.", "The gap in r²SCAN is typically 20 to 30% too narrow, by our tests."], "caution": "Some of these results are doubtful; see the notes after them.", "structure": {"cell": {"a": 3.065, "c": 5.201}, "sites": [["Zn", "1a", 0, 0, 0], ["Ti", "1b", "1/3", "2/3", 0.4513], ["N", "1a", 0, 0, 0.6289], ["N", "1c", "2/3", "1/3", 0.205]], "relaxed_in": "r²SCAN", "starting_structure": "a calculated one from the Alexandria database"}, "values": {"infrared_active_lines": 6, "strongest_line_cm-1": 246, "its_intensity_km_per_mol": 5846, "total_intensity_km_per_mol": 8943, "highest_polar_longitudinal_frequency_cm-1": 742, "lines": [{"frequency_cm-1": 64, "symmetry": "E (⊥ c)", "relative_intensity": 26, "raman_active": true, "kinetic_energy": "Ti 61%, Zn 33%"}, {"frequency_cm-1": 246, "symmetry": "E (⊥ c)", "relative_intensity": 100, "raman_active": true, "kinetic_energy": "N 78%, Zn 20%", "motion": "stretches Ti–N and Zn–N"}, {"frequency_cm-1": 349, "symmetry": "A1 (∥ c)", "relative_intensity": 1, "raman_active": true, "kinetic_energy": "Zn 52%, Ti 38%"}, {"frequency_cm-1": 481, "symmetry": "E (⊥ c)", "relative_intensity": 3, "raman_active": true, "kinetic_energy": "N 96%", "motion": "stretches Ti–N"}, {"frequency_cm-1": 497, "symmetry": "A1 (∥ c)", "relative_intensity": 20, "raman_active": true, "kinetic_energy": "N 73%, Ti 27%", "motion": "stretches Ti–N"}, {"frequency_cm-1": 712, "symmetry": "A1 (∥ c)", "relative_intensity": 2, "raman_active": true, "kinetic_energy": "N 98%", "motion": "stretches Zn–N and Ti–N"}]}, "ground_state": {"method": "r²SCAN", "program": "dft", "energy_above_hull_meV_per_atom": 44, "magnetic_order": "none"}, "notes_on_the_results": {"notes": ["The Born charges, as means over directions and each element's atoms, are 2.14 for Zn, 5.63 for Ti and −3.89 for N. A line's dipole needn't follow from the mean Born charges, since their principal values run from 1.85 to 2.74 for Zn, from 2.90 to 7.00 for Ti and from −4.57 to −2.80 for N.", "In this method a strain lowers the structure's energy, so it is mechanically unstable, and these values are for it undistorted.", "The remaining notes are on the crystal's structure and ground state.", "The crystal lies 44 meV per atom above another structure of this formula, one from the Materials Project in space group Pna2_1."]}, "run_times": {"this_property": ["r²SCAN DFPT Γ-point phonons, permittivity and Born charges with their ground state (4 atoms, 375 k-points, further k-points of its own for the field's response): 26 s on 4 vCPUs (Intel Xeon).", "r²SCAN DFPT Γ-point phonons with their ground state (4 atoms, 1,536 k-points): 11 s on 16 vCPUs (AMD EPYC).", "Together these used 4.7 vCPU-minutes."]}}